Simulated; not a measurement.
{"formula": "Ca2MnO4", "space_group": "Cmce", "property": "band gap", "method": {"name": "HSE06, without phonons or spin–orbit coupling", "program": "dft", "known_error": "In our tests on 44 magnetic insulators of 3d metals, HSE06 missed the measured gap, mostly an edge of absorption, by 0.7 eV on average, and was usually too wide."}, "notes": ["Excitations within a partly filled d shell can absorb light far below this gap.", "Coordinates of k are in the reciprocal axes of the conventional cell.", "The remaining notes are on the crystal's structure and ground state.", "r²SCAN+U can choose the wrong magnetic order, or give one to a crystal that really has none."], "structure": {"cell": {"a": 12.067, "b": 5.169, "c": 5.169}, "sites": [["Ca", "8d", 0.3514, 0, 0], ["Mn", "4a", 0, 0, 0], ["O", "8d", 0.161, 0, 0], ["O", "8f", 0, 0.2053, 0.2947]], "relaxed_in": "r²SCAN+U (U = 1.7 eV on Mn)", "starting_structure": "a calculated one from the Alexandria database"}, "values": {"band_gap_eV": 2.7, "gap_type": "direct", "valence_top_at": "zone-boundary point k = (1, 0, 0)", "conduction_bottom_at": "zone-boundary point k = (1, 0, 0)", "least_direct_gap_eV": 2.7, "sizes_of_the_largest_moments_within_atomic_spheres_μB": {"Mn": 2.53}}, "measured": ["Measured on Ca2MnO4 (K2NiF4 type): ordered moment 2 μB (for Mn, neutron diffraction)."], "ground_state": {"method": "r²SCAN+U", "program": "dft", "energy_above_hull_meV_per_atom": 0, "band_gap_eV": 1.6, "magnetic_order": "antiferromagnetic"}, "notes_on_the_results": {"notes": ["The remaining notes are on the crystal's structure and ground state.", "The crystal's relaxation began in space group Pbca with 28 atoms in the primitive cell, and ended within 0.03 Å of the higher symmetry of space group Cmce."]}, "run_times": {"this_property": ["HSE06 single point with band energies (14 atoms, 48 k-points, bands at 2 k-points, spin-polarised): 50 s on 16 vCPUs (Intel Xeon)."]}}